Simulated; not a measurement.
{"formula": "ZnIn2SnF6", "space_group": "R-3", "property": "electric field gradients and quadrupole couplings", "method": {"name": "r²SCAN", "program": "dft", "known_error": "In our tests on 74 crystals, 83 quadrupole couplings of various elements lay typically 10% from the measured ones, and within 25% four times in five, though small ones can be far off."}, "notes": ["The gradients are for atoms at rest. Vzz is the tensor's principal value of largest size. A coupling is the size of eQVzz/h, for the isotope's tabulated quadrupole moment Q (Stone, IAEA, INDC(NDS)-0833, 2021).", "Spin–orbit coupling is left out, which can move the gradients at and beside In and Sn. In our tests it moved some heavy elements' by next to nothing, and Bi's in Bi₂Se₃ by over half.", "The remaining notes are on the crystal's structure and ground state.", "The gap of a halide in r²SCAN is typically 25 to 35% too narrow, by our tests."], "caution": "Some of these results are doubtful; see the notes after them.", "structure": {"cell": {"a": 6.589, "c": 12.777}, "sites": [["Zn", "3a", 0, 0, 0], ["In", "6c", 0, 0, 0.2426], ["Sn", "3b", 0, 0, 0.5], ["F", "18f", 0.0506, 0.2561, 0.1046]], "relaxed_in": "r²SCAN", "starting_structure": "a calculated one from the Alexandria database"}, "values": {"sites": {"Zn": {"Vzz_1e21_V_per_m2": -2.5, "asymmetry": 0.0, "isotope": "67Zn", "quadrupole_coupling_size_MHz": 7.38, "highest_NQR_line_MHz": 2.21}, "In": {"Vzz_1e21_V_per_m2": -15.7, "asymmetry": 0.0, "Vzz_axis": "along c", "isotope": "115In", "quadrupole_coupling_size_MHz": 294, "highest_NQR_line_MHz": 49.0}, "Sn": {"Vzz_1e21_V_per_m2": -15.6, "asymmetry": 0.0}, "F": {"Vzz_1e21_V_per_m2": -4.72, "asymmetry": 0.95}}}, "ground_state": {"method": "r²SCAN", "program": "dft", "energy_above_hull_meV_per_atom": 113, "magnetic_order": "none"}, "notes_on_the_results": {"notes": ["By Löwdin's projections, In's p orbital along the axis of Vzz holds 0.44 electrons, and the two across it 0.22 each on average. These counts move charge from anions to cations, so they compare only between sites with like neighbours, and to about 0.03 electron. In our tests such counts followed large changes of a gradient, but not always those of about 10%.", "Where the asymmetry is near 1, Vzz's sign and axis say little."]}, "run_times": {"this_property": ["r²SCAN single point with electric field gradients (10 atoms, 7×7×7 k-mesh): 13 s on 4 vCPUs (AMD EPYC).", "r²SCAN single point (10 atoms, 7×7×7 k-mesh): 18 s on 4 vCPUs (AMD EPYC).", "Together these used 2.1 vCPU-minutes."]}}